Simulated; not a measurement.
{"formula": "Ba2S3", "space_group": "I4_1md", "property": "pair of antisites", "of": {"defect": "Ba and S on each other's sites", "charge": 0}, "method": {"name": "r²SCAN+rVV10 supercell, relaxed in a fixed cell", "program": "dft", "known_error": "It wasn't checked against measurement; in our tests larger cells changed it by up to 0.52 eV, and may change it by more where the two atoms aren't neighbours or leave their sites."}, "notes": ["Only the neutral defect was calculated, though in a crystal with a gap a charged one may cost less.", "An element's sites are numbered in the order in which the structure lists them.", "The remaining notes are on the crystal's structure and ground state.", "The gap in r²SCAN+rVV10 is typically 20 to 30% too narrow, by our tests."], "structure": {"cell": {"a": 5.949, "c": 16.089}, "sites": [["Ba", "4a", 0, 0, 0], ["Ba", "4a", 0, 0, 0.4003], ["S", "4a", 0, 0, 0.1978], ["S", "8b", 0, 0.3227, 0.8376]], "relaxed_in": "r²SCAN+rVV10", "starting_structure": "a calculated one from the Materials Project"}, "values": {"energy_to_exchange_two_nearby_atoms_eV": null}, "ground_state": {"method": "r²SCAN+rVV10", "program": "dft", "energy_above_hull_meV_per_atom": 39, "magnetic_order": "none"}, "notes_on_the_results": {"notes": ["Its energy isn't settled. Of the 34 atoms over 5.0 Å away, it moves 1 by more than the 0.5 Å that is allowed. The largest such move is S's 0.73 Å, so the supercell may be too small for it, or the crystal unstable. A pair that lies 0.63 eV above the cheapest fails a check. Of the 30 atoms over 5.0 Å away, it moves 2 by more than the 0.5 Å that is allowed. The largest such move is S's 0.95 Å, so the supercell may be too small for it, or the crystal unstable. In a supercell of 60 atoms that repeats every 12.4 Å, the calculation gave 2.47 eV for the exchange of Ba1–S2 (3.24 Å). A lone swap's energy in this crystal may be very different, so nothing here counts as a value. A learned potential (PET-OMat) gave DFT its first guess. Ba1–S1 (3.18 Å), Ba2–S1 (3.07 Å), Ba2–S1 (3.26 Å), Ba2–S2 (3.31 Å), Ba1–S1 (3.09 Å) and Ba2–S2 (5.75 Å) don't count, since on relaxing one of the two atoms goes back to its own site. But the exchange of Ba2–S2 (3.31 Å) then leaves another defect, with an atom of S 1.5 Å from the nearest S site. That takes only about 1.1 eV, on the relaxation's k-points and with no further check, so the crystal may disorder more easily than its swap suggests."]}, "run_times": {"this_property": ["The learned potential PET-OMat, relaxations of a supercell with an antisite pair, 2 runs (60 atoms): 2.2 min (7 defect positions) and 3.0 min (9 defect positions) on 16 vCPUs (AMD EPYC).", "r²SCAN+rVV10 relaxation in a fixed cell, 14 runs (60 atoms, 8 k-points): from 54 s (9 steps) to 10 min (53 steps) on 16 vCPUs, summing to 43 min.", "r²SCAN+rVV10 single point, 29 runs (60 atoms): from 20 s to 2.1 min (both of those: 8 k-points, spin-polarised) on 16 vCPUs, summing to 33 min.", "r²SCAN+rVV10 single point, 2 runs (10 atoms): 19 s (48 k-points) and 39 s (72 k-points) on 4 vCPUs (Intel Xeon).", "Together these used 22 vCPU-hours.", "Its runs, timed or not, include those on the perfect crystal."]}}